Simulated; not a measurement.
{"formula": "EuAuSb", "space_group": "P6_3/mmc", "property": "a calculation that gave no result", "of": "relaxed structure and ground state", "method": {"name": "vdW-DF3-opt2", "program": "VASP 6.6.1", "in_general": "The crystal is relaxed with density functional theory in VASP, a plane-wave PAW code, using vdW-DF3-opt2, a nonlocal van der Waals functional, with spin. DFT starts from a learned potential's guess (PET-MAD or PET-OMat) where that lies near the starting structure, and from the starting structure too where the guess goes far. A few collinear magnetic orders are tried wherever a moment survives, and the relaxation keeps the starting symmetry unless such an order lowers it. All this is at 0 K, for perfectly ordered crystals, without zero-point energy, spin–orbit coupling or a Hubbard U. VASP gives the energies, forces and stresses, and our own optimiser moves the atoms and the cell, with the stress corrected for the finite cutoff."}, "notes": ["Its times may leave out other runs that it had begun."], "structure": {"relaxed_in": null, "starting_structure": "a measured one from the Crystallography Open Database", "before_relaxation": {"space_group": "P6_3/mmc", "cell": {"a": 4.669, "c": 8.486}, "sites": [["Eu", "2a", 0, 0, 0], ["Au", "2c", "1/3", "2/3", 0.25], ["Sb", "2d", "1/3", "2/3", 0.75]]}}, "notes_on_the_results": {"notes": ["The electrons did not reach self-consistency."]}, "run_times": {"this_calculation": ["VASP, vdW-DF3-opt2 single point, 12 runs (spin-polarised): from 1.9 min (6 atoms, 196 k-points, light settings) to 42 min (12 atoms, 300 k-points) on 16 vCPUs (AMD EPYC), summing to 2.1 h.", "The learned potential PET-OMat, finite-difference Hessian to precondition DFT's relaxation (6 atoms): 13 s on 4 vCPUs (AMD EPYC).", "VASP, vdW-DF3-opt2 relaxation (6 atoms, 196 k-points, spin-polarised, 4 steps): 12 min on 16 vCPUs (AMD EPYC).", "VASP, vdW-DF3-opt2 single point with band energies, with its SCF unconverged, 2 runs (6 atoms, 600 k-points, spin-polarised): 67 to 79 min each on 16 vCPUs (AMD EPYC).", "VASP, check of an input that wasn't run, unfinished: 2 s on 16 vCPUs (AMD EPYC).", "Together these used 76 vCPU-hours."]}}